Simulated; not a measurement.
{"formula": "Na4ScNp3N8", "space_group": "C2/m", "property": "band gap", "method": {"name": "HSE06, without phonons or spin–orbit coupling", "program": "dft", "known_error": "We have no test on such magnets, and in our tests on four magnetic dioxides of actinides HSE06 missed the measured gap by 0.3 eV on average."}, "notes": ["Whether the gap is direct is left open, since the calculated cell is nearly 4 copies of a smaller one, whose bands it folds together.", "HSE06 with spin–orbit coupling isn't set up here for magnets.", "Spin–orbit coupling, which is left out, splits a partly filled f shell, and may change this gap markedly.", "The remaining notes are on the crystal's structure and ground state.", "A partly filled 5f shell has several states in r²SCAN, and a calculation can end in one that is up to 0.1 eV per atom above the lowest, with another gap and another ranking of the magnetic orders. In our tests, r²SCAN's volumes for metals with moments on uranium, plutonium or americium ran from 6% too small to 15% too large. An order of the 5f electrons can distort a crystal far more here than it really does: in our tests it strained a cubic one by 3.5%.", "The ground state's moments on neptunium are the spins alone, without the orbital moments that spin–orbit coupling brings. The real moments on neptunium, and their order, may be quite different, and in many such metals they vanish.", "DFT can miss strong correlation in the 5f bands of neptunium, so the real states at the Fermi level may be quite different.", "The ground state's two gaps alone don't show whether spin–orbit coupling has inverted the bands.", "r²SCAN can give a metal moments that are too large, or that the real one lacks, and can choose the wrong order."], "caution": "Some of these results are doubtful; see the notes after them.", "values": {"band_gap_eV": 0.96, "gap_type": null, "least_direct_gap_eV": null, "band_gap_with_spin_orbit_eV": null}, "structure": {"cell": {"a": 11.655, "b": 6.89, "c": 6.896, "beta": 125.76}, "sites": [["Na", "2a", 0, 0, 0], ["Na", "2b", 0, 0.5, 0], ["Na", "4e", 0.25, 0.25, 0], ["Sc", "2c", 0, 0, 0.5], ["Np", "2d", 0, 0.5, 0.5], ["Np", "4f", 0.25, 0.25, 0.5], ["N", "4i", 0.2343, 0, 0.6835], ["N", "4i", 0.2835, 0, 0.3082], ["N", "8j", 0.0284, 0.2562, 0.3159]], "relaxed_in": "r²SCAN", "starting_structure": "a calculated one from the Alexandria database"}, "ground_state": {"method": "r²SCAN", "program": "dft", "energy_above_hull_meV_per_atom": 8, "band_gap_eV": 0.0, "band_gap_with_spin_orbit_eV": 0.08, "magnetic_order": "ferrimagnetic", "kind_of_order_is_decided_in_this_method": false}, "notes_on_the_results": {"notes": ["HSE06's state is the lower of two that were found with the d or f orbitals filled differently, by 4 meV per atom.", "The structure was relaxed as a metal's, since r²SCAN leaves it no gap.", "The remaining notes are on the crystal's structure and ground state.", "The crystal's relaxation began in space group R-3m with 16 atoms in the primitive cell, and didn't keep that symmetry.", "The magnetic order is undecided, since the lowest states are too close to rank with confidence.", "The ground state's bands, in r²SCAN, touch or overlap only slightly, and that functional can close a real gap."]}, "run_times": {"this_property": ["HSE06 single point with band energies, 3 runs (16 atoms, 4×4×4 k-mesh, spin-polarised): from 4.7 min (bands at 3 k-points) to 8.5 min (bands at 7 k-points) on 16 vCPUs (AMD EPYC), summing to 21 min.", "PBEsol+U single point, 2 runs (16 atoms, 16 k-points, spin-polarised): 22 to 25 s each on 4 vCPUs (AMD EPYC).", "PBEsol+U search for the lowest filling of the orbitals (16 atoms, 16 k-points, spin-polarised, light settings): 82 s on 4 vCPUs (AMD EPYC).", "Together these used 5.8 vCPU-hours."]}}